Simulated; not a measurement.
{"formula": "LiSn2IBr4", "space_group": "C2/m", "property": "Mössbauer parameters", "of": {"nucleus": "119Sn"}, "method": {"name": "r²SCAN+rVV10", "program": "dft", "known_error": "In our tests its isomer shifts missed 27 measured ones by 0.12 mm/s on average, and its splittings were typically a quarter off, and too large for tin(II)."}, "notes": ["The parameters are for atoms at rest. Velocities are for the γ ray of 23.87 keV. The splitting has the sign of eQVzz, for the excited level's tabulated quadrupole moment Q of −132 mb (Stone, IAEA, INDC(NDS)-0833, 2021).", "The isomer shift is against CaSnO₃ or SnO₂, from the density at the nucleus by a straight line that is fitted to the measured shifts of 27 sites. How well it ranks similar crystals hasn't been tested.", "Spin–orbit coupling is left out, which can move the gradients at and beside Sn and I. In our tests it moved some heavy elements' by next to nothing, and Bi's in Bi₂Se₃ by over half.", "The remaining notes are on the crystal's structure and ground state.", "The gap of a halide in r²SCAN+rVV10 is typically 25 to 35% too narrow, by our tests.", "With spin–orbit coupling a gap in r²SCAN+rVV10 is usually too narrow, so it needn't be nearer the real one than the gap without."], "values": {"sites": {"Sn": {"isomer_shift_mm_per_s": 4.09, "quadrupole_splitting_mm_per_s": -0.54, "Vzz_1e21_V_per_m2": 6.37, "asymmetry": 0.44, "Vzz_axis": "at 62° to its shortest bond (to Br)"}}}, "structure": {"cell": {"a": 13.047, "b": 4.101, "c": 9.707, "beta": 115.92}, "sites": [["Li", "2a", 0, 0, 0], ["Sn", "4i", 0.192, 0, 0.744], ["I", "2d", 0, 0.5, 0.5], ["Br", "4i", 0.1646, 0, 0.2925], ["Br", "4i", 0.3826, 0, 0.0586]], "relaxed_in": "r²SCAN+rVV10", "starting_structure": "a calculated one from the Alexandria database"}, "ground_state": {"method": "r²SCAN+rVV10", "program": "dft", "energy_above_hull_meV_per_atom": 28, "magnetic_order": "none"}, "notes_on_the_results": {"notes": ["By Löwdin's projections, Sn's valence shell holds 1.96 s and 1.49 p electrons, of which the p orbital along the axis of Vzz holds 0.45 electrons, and the two across it 0.52 each on average. These counts move charge from anions to cations, so they compare only between sites with like neighbours, and to about 0.03 electron. In our tests an imbalance of under 0.2 electron followed the gradient poorly. In a few test crystals an s electron was worth about +3.6 mm/s of shift, and a p electron −0.4."]}, "run_times": {"this_property": ["r²SCAN+rVV10 single point with electric field gradients (8 atoms, 189 k-points): 28 s on 4 vCPUs (Intel Xeon).", "r²SCAN+rVV10 single point (8 atoms, 189 k-points): 39 s on 4 vCPUs (Intel Xeon).", "Together these used 4.5 vCPU-minutes."]}}